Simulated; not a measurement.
{"formula": "K2LiSnCl5", "space_group": "Cmc2_1", "property": "Bader charges", "method": {"name": "r²SCAN+rVV10, with Bader's analysis of the density", "program": "our DFT code", "known_error": "In our tests on over 100 crystals, our DFT code's and VASP's mean charges of an element differed by 0.01 e in the median, and by about 0.3 e at most, in perchlorates, where our DFT code's match a calculation with all the electrons."}, "notes": ["Sites are numbered by element in the order of the structure's list, and are given only where an element's atoms differ by 0.05 e or more.", "A Bader charge is not an oxidation state: in a salt it's usually smaller, and in an alloy it also counts how the atoms share the space.", "Our own script averages the atoms' charges, and gives any maximum of the density on a bond between two like atoms of a non-metal or metalloid to those atoms.", "The values leave out spin–orbit coupling.", "The remaining notes are on the crystal's structure and ground state.", "The gap of a halide in r²SCAN+rVV10 is typically 25 to 35% too narrow, by our tests."], "structure": {"cell": {"a": 4.227, "b": 18.195, "c": 12.779}, "sites": [["K", "4a", 0, 0.1021, 0], ["K", "4a", 0, 0.1519, 0.3627], ["Li", "4a", 0, 0.2376, 0.6053], ["Sn", "4a", 0, 0.4567, 0.2204], ["Cl", "4a", 0, 0.1005, 0.6141], ["Cl", "4a", 0, 0.2685, 0.01], ["Cl", "4a", 0, 0.3379, 0.3196], ["Cl", "4a", 0, 0.3557, 0.6779], ["Cl", "4a", 0, 0.4837, 0.9176]], "relaxed_in": "r²SCAN+rVV10", "starting_structure": "a calculated one from the Alexandria database"}, "values": {"mean_charges_e": {"K": 0.86, "Li": 0.91, "Sn": 1.27, "Cl": -0.78}, "charges_of_unlike_sites_e": {"Cl1": -0.71, "Cl2": -0.87, "Cl3": -0.7, "Cl4": -0.86, "Cl5": -0.76}, "mean_basin_volumes_Å3": {"K": 21.3, "Li": 4.0, "Sn": 27.1, "Cl": 34.4}}, "ground_state": {"method": "r²SCAN+rVV10", "program": "our DFT code", "energy_above_hull_meV_per_atom": 77, "magnetic_order": "none"}, "run_times": {"this_property": ["Our DFT code, r²SCAN+rVV10 single point with Bader charges (18 atoms, 80 k-points): 22 s on 16 vCPUs (Intel Xeon)."]}}